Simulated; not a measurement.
{"formula": "SrCrReO6", "space_group": "P312", "property": "altermagnetism and spin splitting", "method": {"name": "r²SCAN+U (U = 1 eV on Cr)", "program": "dft", "known_error": "Its classing of a given order agreed with a second analysis for all 137 antiferromagnets in our tests, so it is as sure as the calculated order and structure."}, "notes": ["These values belong to the calculated collinear order, which may well not be the real one, and another order would have others.", "The values leave out spin–orbit coupling.", "The remaining notes are on the crystal's structure and ground state.", "In our tests on oxides, the gap in r²SCAN with a U missed measured ones by 0.5 eV on average, and was about as often too wide as too narrow.", "r²SCAN+U can choose the wrong magnetic order, or give one to a crystal that really has none."], "values": {"is_altermagnet": false, "largest_spin_moment_within_a_sphere_μB": 2.37}, "structure": {"cell": {"a": 5.142, "c": 5.306}, "sites": [["Sr", "1a", 0, 0, 0], ["Cr", "1d", "1/3", "2/3", 0.5], ["Re", "1f", "2/3", "1/3", 0.5], ["O", "6l", 0.3885, 0.0136, 0.6996]], "relaxed_in": "r²SCAN+U (U = 1 eV on Cr)", "starting_structure": "a calculated one from the Open Quantum Materials Database"}, "ground_state": {"method": "r²SCAN+U", "program": "dft", "energy_above_hull_meV_per_atom": 43, "magnetic_order": "antiferromagnetic"}, "notes_on_the_results": {"notes": ["In the calculated order, spins are opposed in 2/3 of the Cr–Cr pairs at 5.14 Å and in half at 5.31 Å. The real crystal's pattern can be another.", "It isn't an altermagnet, since a translation takes one spin's atoms to the other's, which makes the two spins' bands the same at every k-point. None of the orders that were searched is one."]}}